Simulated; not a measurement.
{"formula": "C13H16I2N4O", "space_group": "P-1", "property": "refractive index and optical absorption", "method": {"name": "r²SCAN+rVV10 by independent particles, moved to HSE06's gap, without excitons, local fields, phonons or spin–orbit coupling", "program": "dft", "known_error": "In our tests on three crystals of molecules or rare-gas atoms the refractive index was 6 to 9% too high, partly because their relaxed cells are denser than the measured ones."}, "notes": ["Local fields, which are strong in a molecule or a molecular ion, would lower the index most along its bonds, and can halve the birefringence, though they hardly changed a carbonate's. If p, d or f levels of I form a band edge, spin–orbit coupling mixes them, which can brighten a weak or forbidden transition, though not one that parity forbids, and can shrink the spread between polarisations.", "The onsets rest on HSE06's gap, which is too narrow in such crystals, and leave out excitons, which lower a real edge and so take back much of that error, or reverse it. In our two tests, that gap lay 0.3 and 0.4 eV above the measured edge of absorption.", "Coordinates of k are in the reciprocal axes of the conventional cell.", "The remaining notes are on the crystal's structure and ground state.", "In a crystal of molecules, the gap in r²SCAN+rVV10 was typically 35 to 45% narrower than by G₀W₀ in our tests.", "With spin–orbit coupling a gap in r²SCAN+rVV10 is usually too narrow, so it needn't be nearer the real one than the gap without."], "caution": "Some of these results are doubtful; see the notes after them.", "structure": {"cell": {"a": 7.702, "b": 10.423, "c": 10.434, "alpha": 102.4, "beta": 99.58, "gamma": 98.39}, "sites": [["C", "2i", 0.0161, 0.2168, 0.4137], ["C", "2i", 0.0565, 0.915, 0.6568], ["C", "2i", 0.0539, 0.9895, 0.3441], ["C", "2i", 0.0512, 0.7873, 0.9511], ["C", "2i", 0.0717, 0.6556, 0.9197], ["C", "2i", 0.1919, 0.885, 0.0305], ["C", "2i", 0.2287, 0.0294, 0.4163], ["C", "2i", 0.2537, 0.4844, 0.9335], ["C", "2i", 0.2556, 0.3909, 0.5552], ["C", "2i", 0.2936, 0.1604, 0.4864], ["C", "2i", 0.3374, 0.0641, 0.7896], ["C", "2i", 0.3533, 0.8494, 0.0798], ["C", "2i", 0.3662, 0.7147, 0.0476], ["H", "2i", 0.004, 0.886, 0.2915], ["H", "2i", 0.0312, 0.4254, 0.145], ["H", "2i", 0.061, 0.704, 0.5816], ["H", "2i", 0.0768, 0.1902, 0.0889], ["H", "2i", 0.1285, 0.4206, 0.8754], ["H", "2i", 0.1801, 0.9895, 0.0554], ["H", "2i", 0.1605, 0.4244, 0.6157], ["H", "2i", 0.269, 0.4507, 0.482], ["H", "2i", 0.2969, 0.8599, 0.717], ["H", "2i", 0.2974, 0.4532, 0.0252], ["H", "2i", 0.3137, 0.9553, 0.4181], ["H", "2i", 0.3561, 0.4813, 0.8726], ["H", "2i", 0.3863, 0.3979, 0.6174], ["H", "2i", 0.429, 0.1984, 0.5441], ["H", "2i", 0.4858, 0.6804, 0.0833], ["H", "2i", 0.4647, 0.0445, 0.1728], ["O", "2i", 0.2843, 0.1699, 0.8009], ["N", "2i", 0.1855, 0.2505, 0.4837], ["N", "2i", 0.2276, 0.6232, 0.9692], ["N", "2i", 0.2345, 0.9407, 0.7213], ["N", "2i", 0.4916, 0.949, 0.1573], ["I", "2i", 0.2204, 0.6575, 0.3303], ["I", "2i", 0.4549, 0.2855, 0.2301]], "relaxed_in": "r²SCAN+rVV10", "starting_structure": "a measured one from the Crystallography Open Database"}, "values": {"refractive_index_at_long_wavelengths": 1.88, "electronic_permittivity": 3.53, "refractive_index_at_589_nm": 1.98, "refractive_index_at_589_nm_by_polarisation": {"at 17° from c": 1.76, "at 23° from b": 2.02, "at 33° from a": 2.13}, "birefringence_at_long_wavelengths": 0.33, "birefringence_at_589_nm": 0.369, "abbe_number": 8.7, "onset_of_direct_absorption_at_1_per_μm_eV": 2.8, "onset_above_band_gap_eV": 0.05, "onset_of_direct_absorption_at_10_per_μm_eV": 3.11, "direct_absorption_at_589_nm_per_μm": 0, "efficiency_of_an_ideal_solar_cell_0.5_μm_thick_by_direct_absorption_percent": 6.9}, "ground_state": {"method": "r²SCAN+rVV10", "program": "dft", "energy_above_hull_meV_per_atom": 191, "magnetic_order": "none"}, "notes_on_the_results": {"notes": ["Every transition is moved up by 0.68 eV, which makes the least direct gap 2.76 eV, as in HSE06. That is also its band gap, to within 0.02 eV.", "The transition across r²SCAN+rVV10's least direct gap, at a point near k = (0.25, 0.2, −0.01), is weak: its Kane energy 2|p|²/m is 0.03 eV, as a mean over polarisations. The first transition at that point whose mean Kane energy is 1 eV or more lies 2.13 eV higher.", "Some polarisation reaches 1 per μm at 2.77 eV, and at 2.90 eV all of them do, a spread of 0.13 eV. The first polarisation lies at 23° from a and the last at 46° from b, 77° apart.", "Up to 10 eV, the mean ε₂, smoothed by 0.1 eV, has 5 peaks, of which the lowest in energy and the most prominent are 1.9 at 3.3 eV, 3.6 at 4.9 eV, 2.6 at 5.9 eV and 3.4 at 7.1 eV.", "Sunlight (AM1.5G) offers 3.5 mA/cm² above the band gap of 2.75 eV, of which a film 500 nm thick on a mirror, with no reflection at its front, absorbs 3.1. With only the radiative loss of a perfect absorber with that gap, a film's efficiency would be 6.9%.", "Spin–orbit coupling, which is left out, narrows the least direct gap by 0.17 eV, and may move the onsets by as much. The Abbe number would be lower, with the edge so near to blue light."]}, "run_times": {"this_property": ["HSE06 single point with band energies (72 atoms, 12 k-points, bands at 9 k-points): 54 s on 32 vCPUs (Intel Xeon).", "r²SCAN+rVV10 single point with independent-particle optics (72 atoms, 36 k-points, 312 bands, k·p interpolation between the k-points): 86 s on 16 vCPUs (Intel Xeon).", "r²SCAN+rVV10 single point with independent-particle optics (72 atoms, 36 k-points, 1 k-point for the optics, 95 empty bands): 99 s on 16 vCPUs (Intel Xeon).", "Together these used 78 vCPU-minutes."]}}